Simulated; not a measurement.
{"formula": "NiPd5As4", "space_group": "C2/m", "property": "plasma frequency and Fermi velocity", "method": {"name": "r²SCAN", "program": "The DFT code and BoltzTraP2 26.3.1", "known_error": "In our tests on 28 metals, its plasma frequencies missed the measured ones by 13% in the median and were mostly too high, most of all in the magnets Fe and FeSn, at 1.7 and 2.6 times the measured."}, "notes": ["BoltzTraP2 interpolated the bands from 2731 irreducible k-points. The sums over the Fermi surface are at 300 K, without spin–orbit coupling. The plasma frequency is Drude's, unscreened. All electrons are taken to have one mean free path λ, which isn't calculated. Correlations that make electrons heavier are left out."], "values": {"plasma_frequency_eV": 4.36, "rms_fermi_velocity_1e5_m_per_s": 5.57, "resistivity_times_mean_free_path_1e-16_ohm_m2": 15.2, "lowest_plasma_frequency_eV": 3.81, "highest_plasma_frequency_eV": 4.78, "resistivity_times_mean_free_path_along_best_axis_1e-16_ohm_m2": 12.9, "resistivity_times_mean_free_path_along_worst_axis_1e-16_ohm_m2": 18.7}, "structure": {"cell": {"a": 15.759, "b": 3.681, "c": 5.686, "beta": 102.1}, "sites": [["Ni", "2a", 0, 0, 0], ["Pd", "2c", 0, 0, 0.5], ["Pd", "4i", 0.2899, 0, 0.8829], ["Pd", "4i", 0.3213, 0, 0.4127], ["As", "4i", 0.1354, 0, 0.286], ["As", "4i", 0.4342, 0, 0.1752]], "relaxed_in": "r²SCAN", "starting_structure": "a calculated one from the Alexandria database"}, "ground_state": {"method": "r²SCAN", "program": "dft", "energy_above_hull_meV_per_atom": 77, "magnetic_order": "none"}, "notes_on_the_results": {"notes": ["The plasma frequency is 4.78 eV along b, 4.45 at 11° from a and 3.81 at 11° from the normal to the ab plane, with a root mean square of 4.36. On their own k-mesh, these sums have 0.38 states per eV and atom at the Fermi level.", "The resistivity times λ is 12.9 × 10⁻¹⁶ Ω m² along b, 15.1 at 10° from a and 18.7 at 10° from the normal to the ab plane, with a harmonic mean of 15.2."]}, "run_times": {"this_property": ["r²SCAN single point with band energies, 9 runs (10 atoms, 288 k-points): from 14 s (bands at 910 k-points) to 42 s (bands at 1,022 k-points) on 16 vCPUs, summing to 4.0 min.", "BoltzTraP2, band interpolation and Boltzmann transport, 4 runs (10 atoms, 7 bands): from 4 s (146 irreducible k-points) to 41 s (2,731 irreducible k-points) on 4 vCPUs (Intel Xeon), summing to 59 s.", "Together these used 69 vCPU-minutes."]}}